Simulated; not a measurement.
{"formula": "Ca3La", "space_group": "R-3m", "property": "plasma frequency and Fermi velocity", "method": {"name": "r²SCAN", "program": "The DFT code and BoltzTraP2 26.3.1", "known_error": "In our tests on 28 metals, its plasma frequencies missed the measured ones by 13% in the median and were mostly too high, most of all in the magnets Fe and FeSn, at 1.7 and 2.6 times the measured."}, "notes": ["BoltzTraP2 interpolated the bands from 1250 irreducible k-points. The sums over the Fermi surface are at 300 K, without spin–orbit coupling. The plasma frequency is Drude's, unscreened. All electrons are taken to have one mean free path λ, which isn't calculated. Correlations that make electrons heavier are left out.", "These are the figures of the magnetic order that is given, and can change much with that order.", "The remaining notes are on the crystal's structure and ground state.", "r²SCAN can give a metal moments that are too large, or that the real one lacks, and can choose the wrong order."], "caution": "The crystal's structure or ground state is in some doubt; see the notes after the results.", "values": {"plasma_frequency_eV": 1.71, "rms_fermi_velocity_1e5_m_per_s": 2.34, "resistivity_times_mean_free_path_1e-16_ohm_m2": 43.5, "lowest_plasma_frequency_eV": 1.64, "highest_plasma_frequency_eV": 1.75, "resistivity_times_mean_free_path_along_best_axis_1e-16_ohm_m2": 42.8, "resistivity_times_mean_free_path_along_worst_axis_1e-16_ohm_m2": 45.1}, "structure": {"cell": {"a": 3.85, "c": 39.206}, "sites": [["Ca", "3a", 0, 0, 0], ["Ca", "6c", 0, 0, 0.2496], ["La", "3b", 0, 0, 0.5]], "relaxed_in": "r²SCAN", "starting_structure": "a calculated one from the Alexandria database"}, "ground_state": {"method": "r²SCAN", "program": "dft", "energy_above_hull_meV_per_atom": 30, "magnetic_order": "antiferromagnetic"}, "notes_on_the_results": {"notes": ["The plasma frequency is 1.75 eV in the ab plane and 1.64 along c, with a root mean square of 1.71. On their own k-mesh, these sums have 0.86 states per eV and atom at the Fermi level.", "The resistivity times λ is 42.8 × 10⁻¹⁶ Ω m² in the ab plane and 45.1 along c, with a harmonic mean of 43.5.", "The remaining notes are on the crystal's structure and ground state.", "Another structure of this formula, one from Alexandria in space group P4/nmm, lies 20 meV per atom below the crystal."]}, "run_times": {"this_property": ["r²SCAN single point with band energies, 10 runs (8 atoms, 361 k-points, spin-polarised): from 15 s (bands at 66 k-points) to 2.9 min (bands at 625 k-points) on 16 vCPUs, summing to 10 min.", "BoltzTraP2, band interpolation and Boltzmann transport, 5 runs (8 atoms): from 5 s (26 bands, 33 irreducible k-points) to 15 s (26 bands, 1,250 irreducible k-points) on 4 vCPUs (AMD EPYC), summing to 38 s.", "Together these used 2.8 vCPU-hours."]}}